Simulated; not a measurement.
{"formula": "C15H13CdN3O5S", "space_group": "P-1", "property": "orbital make-up of the electronic states", "method": {"name": "r²SCAN+rVV10, with Löwdin's projections of the states", "program": "our DFT code", "known_error": "In our tests on 61 crystals, our DFT code and VASP agreed within 0.05 eV on a centre and 1 point on a share nine times in ten, but another choice of orbitals often changes a share by 10 to 60% of itself, and typically moves a centre by 0.1 eV, or by 0.3 for an early metal's d and 0.7 for a metal's p."}, "notes": ["Our DFT code projects the states on free atoms' orbitals, made orthogonal by Löwdin's method, and our own script averages over energy, so counts and shares are approximate.", "A shell's centre is the mean energy of the middle 80% of its filled states, over all its element's atoms, and its marks are the means around their 10% and 90% points. Its count includes its share of the bonds, so a formally empty shell has one too.", "What a shell has below the lowest energy that is counted, as in the 2s bands of N, O and F, is left out, so its count can be short.", "In our tests against measurement (in arXiv:1505.05245 and arXiv:2007.11150), r²SCAN put the d states of Zn and Cd 1.6 to 3.2 eV too high.", "Energies are from the valence-band top, and states are counted down to −12 eV, or −17 for Cd 4d. A shell may have gaps between its marks, so its centre is a mean and needn't be a level. Weight in a distant band can pull a mark far out, and the centre too.", "The shares of the highest filled and the lowest empty state are means over any states that are degenerate with them. Those within 0.3 eV can differ, since a flatter band nearby can outweigh that state.", "The rest of the states lies in shells that aren't named, such as most elements' outer s, or in no orbital, as between the atoms. Most metals' empty p shells aren't projected on, so their neighbours' counts and shares take in part of that weight.", "The remaining notes are on the crystal's structure and ground state.", "In a crystal of molecules, the gap in r²SCAN+rVV10 was typically 35 to 45% narrower than by G₀W₀ in our tests."], "values": {"filled_shells": {"N 2p": {"electrons_per_atom": 3.6, "centre_eV": -4.08, "lower_mark_eV": -9.5, "upper_mark_eV": -0.8}, "H 1s": {"electrons_per_atom": 0.6, "centre_eV": -5.81, "lower_mark_eV": -9.9, "upper_mark_eV": -3.1}, "Cd 4d": {"electrons_per_atom": 10.0, "centre_eV": -6.3, "lower_mark_eV": -7.0, "upper_mark_eV": -4.6}, "C 2p": {"electrons_per_atom": 2.8, "centre_eV": -4.86, "lower_mark_eV": -9.8, "upper_mark_eV": -1.2}, "O 2p": {"electrons_per_atom": 5.0, "centre_eV": -2.86, "lower_mark_eV": -6.9, "upper_mark_eV": -0.5}, "S 3p": {"electrons_per_atom": 1.2, "centre_eV": -6.02, "lower_mark_eV": -7.1, "upper_mark_eV": -3.9}}, "shares_within_0.3_eV_of_the_valence_band_top_percent": {"C 2p": 92, "O 2p": 4, "N 2p": 4, "the rest": 1}, "shares_within_0.3_eV_of_the_conduction_band_bottom_percent": {"C 2p": 62, "N 2p": 33, "the rest": 5}, "shares_of_the_highest_filled_state_percent": {"C 2p": 94, "O 2p": 4, "N 2p": 2, "the rest": 1}, "shares_of_the_lowest_empty_state_percent": {"C 2p": 61, "N 2p": 33, "the rest": 5}}, "structure": {"cell": {"a": 8.898, "b": 10.251, "c": 10.248, "alpha": 119.89, "beta": 102.38, "gamma": 101.21}, "sites": [["N", "2i", 0.0651, 0.1391, 0.4272], ["N", "2i", 0.2532, 1.0091, 0.7677], ["N", "2i", 0.4073, 0.7982, 0.7065], ["H", "2i", 0.0695, 0.7619, 0.2383], ["H", "2i", 0.123, 0.0791, 0.1129], ["H", "2i", 0.161, 0.345, 0.9299], ["H", "2i", 0.2286, 0.6195, 0.0867], ["H", "2i", 0.247, 0.6092, 0.2347], ["H", "2i", 0.2539, 0.3459, 0.6159], ["H", "2i", 0.2509, 0.8707, 0.0358], ["H", "2i", 0.2995, 0.3667, 0.3073], ["H", "2i", 0.3527, 0.9049, 0.4353], ["H", "2i", 0.3753, 0.713, 0.9609], ["H", "2i", 0.3937, 0.5635, 0.5797], ["H", "2i", 0.4515, 0.2074, 0.6351], ["H", "2i", 0.4547, 0.4612, 0.0916], ["Cd", "2i", 0.1204, 0.732, 0.5995], ["C", "2i", 0.0114, 0.9782, 0.3217], ["C", "2i", 0.1137, 0.8914, 0.3224], ["C", "2i", 0.1629, 0.1026, 0.79], ["C", "2i", 0.2195, 0.2167, 0.5341], ["C", "2i", 0.233, 0.2678, 0.9081], ["C", "2i", 0.2551, 0.1127, 0.1635], ["C", "2i", 0.2737, 0.9729, 0.4346], ["C", "2i", 0.3286, 0.1387, 0.5429], ["C", "2i", 0.3274, -0.0034, 0.1203], ["C", "2i", 0.3535, 0.274, 0.2734], ["C", "2i", 0.4001, 0.3332, 0.9988], ["C", "2i", 0.4148, 0.0708, 0.8526], ["C", "2i", 0.4777, 0.6872, 0.6645], ["C", "2i", 0.4938, 0.2354, 0.9702], ["C", "2i", 0.4982, 0.0454, 0.1876], ["O", "2i", 0.0142, 0.7168, 0.7874], ["O", "2i", 0.0868, 0.5592, 0.8901], ["O", "2i", 0.1169, 0.5107, 0.6383], ["O", "2i", 0.1521, 0.5682, 0.355], ["O", "2i", 0.3097, 0.6435, 0.1831], ["S", "2i", 0.0181, 0.5568, 0.7457]], "relaxed_in": "r²SCAN+rVV10", "starting_structure": "a measured one from the Crystallography Open Database"}, "ground_state": {"method": "r²SCAN+rVV10", "program": "our DFT code", "energy_above_hull_meV_per_atom": 212, "magnetic_order": "none"}, "notes_on_the_results": {"notes": ["The remaining notes are on the crystal's structure and ground state.", "Its volume ends 6% smaller than in the measured structure from which it began. The calculation leaves out thermal and zero-point expansion."]}, "run_times": {"this_property": ["Our DFT code, r²SCAN+rVV10 single point with density of states (76 atoms, 3×3×3 k-mesh, 7×7×7 k-mesh for the density of states): 7.8 min on 16 vCPUs (Intel Xeon)."]}}